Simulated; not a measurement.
{"series": "Permittivity and gap: perovskite SrHfO₃ with n times 1 Ca for Sr, with its cations in a quasi-random order, stress-free", "what_changes": "the share", "about": "These values are gathered from the members' own records, and the series may have further members that aren't given here. A pair of members is compared in the methods that have both. The methods disagree on it if two put it in opposite orders, each by more than any stated margin, and it's otherwise too close to tell if one is within that margin. Signs are counted likewise. A percentage is null where the mean size is within the margin. Agreement between methods doesn't show that they're right.", "quantities": [{"quantity": "1000 over the mean static permittivity", "methods_and_checks": [{"for": ["n = 0"], "about": "DFT in VASP at 0 K, in small ordered cells, from structures that the learned potential PET-MAD proposed. Each functional has its own relaxations. A ferroelectric cell's permittivity is that of one frozen domain. So a dopant or strain that makes it more polar can lower it here, and yet raise it at room temperature, by bringing the Curie point nearer. No such permittivity has a check against measurements. Of the checks against measurements that bear on such cells, r²SCAN+rVV10 passed 2 and missed none, as the members' records say."}, {"for": ["n = 2 in 8 formula units, Sr₆Ca₂Hf₈O₂₄", "n = 4 in 8 formula units, Sr₄Ca₄Hf₈O₂₄", "n = 6 in 8 formula units, Sr₂Ca₆Hf₈O₂₄"], "about": "DFT in VASP at 0 K, in small ordered cells, from structures that the learned potential PET-MAD proposed. Each functional has its own relaxations. A ferroelectric cell's permittivity is that of one frozen domain. So a dopant or strain that makes it more polar can lower it here, and yet raise it at room temperature, by bringing the Curie point nearer. No such permittivity has a check against measurements. Of the checks against measurements that bear on such cells, r²SCAN+rVV10 passed 2 and missed 1, as the members' records say. It missed the check of changes with doping and alloying. A doped cell is one arrangement in one shape of cell, either of which can decide the sign of a change."}], "members": [{"member": "n = 0", "r²SCAN+rVV10": 36.4, "PBEsol": 33.3, "LDA": 36.0}, {"member": "n = 2 in 8 formula units, Sr₆Ca₂Hf₈O₂₄", "note": "As the cell repeats, its added Ca atoms form endless rows of sites under 4 Å apart.", "r²SCAN+rVV10": 36.2, "PBEsol": 32.9, "LDA": 35.6}, {"member": "n = 4 in 8 formula units, Sr₄Ca₄Hf₈O₂₄", "note": "As the cell repeats, its added Ca atoms form an endless network of sites under 4 Å apart. By formal charges, its ions' shifts give a polarisation in µC/cm² of 2 in r²SCAN+rVV10, 1.8 in PBEsol and 2 in the LDA. Its own record lists a doubt.", "r²SCAN+rVV10": 36.1, "PBEsol": 32.4, "LDA": 34.8}, {"member": "n = 6 in 8 formula units, Sr₂Ca₆Hf₈O₂₄", "note": "As the cell repeats, its remaining Sr atoms form endless rows of sites under 4 Å apart.", "r²SCAN+rVV10": 36.8, "PBEsol": 33.0, "LDA": 35.3}], "agreement": {"margin": 0.5, "all methods": {"on_each_member's_sign": {"agree": 4, "disagree": 0}, "on_each_pair's_order": {"agree": 0, "disagree": 0, "too_close_to_tell": 6}}, "PBEsol against r²SCAN+rVV10": {"on_each_member's_sign": {"agree": 4, "disagree": 0}, "on_each_pair's_order": {"agree": 1, "disagree": 0, "too_close_to_tell": 5}, "mean_difference": -3.48, "mean_absolute_difference_as_percent_of_the_mean_size": 9.6, "mean_absolute_difference_in_changes_between_members_as_percent_of_their_mean_size": null}, "LDA against r²SCAN+rVV10": {"on_each_member's_sign": {"agree": 4, "disagree": 0}, "on_each_pair's_order": {"agree": 0, "disagree": 0, "too_close_to_tell": 6}, "mean_difference": -0.95, "mean_absolute_difference_as_percent_of_the_mean_size": 2.6, "mean_absolute_difference_in_changes_between_members_as_percent_of_their_mean_size": null}}}, {"quantity": "the permittivity between fields of ±1 MV/cm along the most polarisable axis", "methods_and_checks": [{"for": ["n = 0"], "about": "DFT in VASP at 0 K, in small ordered cells, from structures that the learned potential PET-MAD proposed. Each functional has its own relaxations. For such cells it has no check against measurements."}, {"for": ["n = 2 in 8 formula units, Sr₆Ca₂Hf₈O₂₄", "n = 4 in 8 formula units, Sr₄Ca₄Hf₈O₂₄", "n = 6 in 8 formula units, Sr₂Ca₆Hf₈O₂₄"], "about": "DFT in VASP at 0 K, in small ordered cells, from structures that the learned potential PET-MAD proposed. Each functional has its own relaxations. For such cells it has no check against measurements. A doped cell is one arrangement in one shape of cell, either of which can decide the sign of a change."}], "members": [{"member": "n = 0", "r²SCAN+rVV10": 28.1, "PBEsol": 31.4, "LDA": 29.2}, {"member": "n = 2 in 8 formula units, Sr₆Ca₂Hf₈O₂₄", "note": "As the cell repeats, its added Ca atoms form endless rows of sites under 4 Å apart.", "r²SCAN+rVV10": 29.9, "PBEsol": 33.6, "LDA": 31.3}, {"member": "n = 4 in 8 formula units, Sr₄Ca₄Hf₈O₂₄", "note": "As the cell repeats, its added Ca atoms form an endless network of sites under 4 Å apart. Its own record lists a doubt.", "r²SCAN+rVV10": 32.1, "PBEsol": 36.8, "LDA": 34.5}, {"member": "n = 6 in 8 formula units, Sr₂Ca₆Hf₈O₂₄", "note": "As the cell repeats, its remaining Sr atoms form endless rows of sites under 4 Å apart.", "r²SCAN+rVV10": 32.6, "PBEsol": 37.8, "LDA": 35.4}], "agreement": {"margin": 1.0, "all methods": {"on_each_member's_sign": {"agree": 4, "disagree": 0}, "on_each_pair's_order": {"agree": 5, "disagree": 0, "too_close_to_tell": 1}}, "PBEsol against r²SCAN+rVV10": {"on_each_member's_sign": {"agree": 4, "disagree": 0}, "on_each_pair's_order": {"agree": 5, "disagree": 0, "too_close_to_tell": 1}, "mean_difference": 4.22, "mean_absolute_difference_as_percent_of_the_mean_size": 13.8, "mean_absolute_difference_in_changes_between_members_as_percent_of_their_mean_size": 42.7}, "LDA against r²SCAN+rVV10": {"on_each_member's_sign": {"agree": 4, "disagree": 0}, "on_each_pair's_order": {"agree": 5, "disagree": 0, "too_close_to_tell": 1}, "mean_difference": 1.92, "mean_absolute_difference_as_percent_of_the_mean_size": 6.3, "mean_absolute_difference_in_changes_between_members_as_percent_of_their_mean_size": 38.9}}}, {"quantity": "the gap, in eV", "methods_and_checks": [{"for": ["n = 0"], "about": "DFT in VASP at 0 K, in small ordered cells, from structures that the learned potential PET-MAD proposed. Each functional has its own relaxations, but for the hybrids and any G₀W₀, which are on the r²SCAN+rVV10 structures. Of the checks against measurements that bear on such cells, HSE06 passed 1 and missed none, as the members' records say."}, {"for": ["n = 2 in 8 formula units, Sr₆Ca₂Hf₈O₂₄", "n = 4 in 8 formula units, Sr₄Ca₄Hf₈O₂₄", "n = 6 in 8 formula units, Sr₂Ca₆Hf₈O₂₄"], "about": "DFT in VASP at 0 K, in small ordered cells, from structures that the learned potential PET-MAD proposed. Each functional has its own relaxations, but for the hybrids and any G₀W₀, which are on the r²SCAN+rVV10 structures. Of the checks against measurements that bear on such cells, HSE06 passed 1 and missed none, as the members' records say. A doped cell is one arrangement in one shape of cell, either of which can decide the sign of a change."}], "members": [{"member": "n = 0", "r²SCAN+rVV10": 4.78, "PBEsol": 4.18, "LDA": 4.14, "HSE06": 5.86, "dielectric-dependent hybrid": 6.39}, {"member": "n = 2 in 8 formula units, Sr₆Ca₂Hf₈O₂₄", "note": "As the cell repeats, its added Ca atoms form endless rows of sites under 4 Å apart.", "r²SCAN+rVV10": 4.82, "PBEsol": 4.22, "LDA": 4.19, "HSE06": 5.91, "dielectric-dependent hybrid": 6.43}, {"member": "n = 4 in 8 formula units, Sr₄Ca₄Hf₈O₂₄", "note": "As the cell repeats, its added Ca atoms form an endless network of sites under 4 Å apart. Its own record lists a doubt.", "r²SCAN+rVV10": 4.89, "PBEsol": 4.3, "LDA": 4.27, "HSE06": 6.0, "dielectric-dependent hybrid": 6.52}, {"member": "n = 6 in 8 formula units, Sr₂Ca₆Hf₈O₂₄", "note": "As the cell repeats, its remaining Sr atoms form endless rows of sites under 4 Å apart.", "r²SCAN+rVV10": 4.98, "PBEsol": 4.38, "LDA": 4.35, "HSE06": 6.09, "dielectric-dependent hybrid": 6.61}], "agreement": {"margin": 0.02, "all methods": {"on_each_member's_sign": {"agree": 4, "disagree": 0}, "on_each_pair's_order": {"agree": 6, "disagree": 0}}, "PBEsol against r²SCAN+rVV10": {"on_each_member's_sign": {"agree": 4, "disagree": 0}, "on_each_pair's_order": {"agree": 6, "disagree": 0}, "mean_difference": -0.598, "mean_absolute_difference_as_percent_of_the_mean_size": 12.3, "mean_absolute_difference_in_changes_between_members_as_percent_of_their_mean_size": 4.5}, "LDA against r²SCAN+rVV10": {"on_each_member's_sign": {"agree": 4, "disagree": 0}, "on_each_pair's_order": {"agree": 6, "disagree": 0}, "mean_difference": -0.63, "mean_absolute_difference_as_percent_of_the_mean_size": 12.9, "mean_absolute_difference_in_changes_between_members_as_percent_of_their_mean_size": 9.0}, "HSE06 against r²SCAN+rVV10": {"on_each_member's_sign": {"agree": 4, "disagree": 0}, "on_each_pair's_order": {"agree": 6, "disagree": 0}, "mean_difference": 1.1, "mean_absolute_difference_as_percent_of_the_mean_size": 22.5, "mean_absolute_difference_in_changes_between_members_as_percent_of_their_mean_size": 16.4}, "dielectric-dependent hybrid against r²SCAN+rVV10": {"on_each_member's_sign": {"agree": 4, "disagree": 0}, "on_each_pair's_order": {"agree": 6, "disagree": 0}, "mean_difference": 1.62, "mean_absolute_difference_as_percent_of_the_mean_size": 33.3, "mean_absolute_difference_in_changes_between_members_as_percent_of_their_mean_size": 11.9}}}]}